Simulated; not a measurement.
{"formula": "Cs2KFeF6", "space_group": "Fm-3m", "property": "magnetocrystalline anisotropy and orbital moments", "method": {"name": "r²SCAN with spin–orbit coupling, by second variation with a local stand-in for r²SCAN's exchange–correlation kernel in the spins' response", "program": "dft", "known_error": "We haven't tested its orbital moments against measurements."}, "notes": ["These values belong to the calculated collinear order, which may well not be the real one, and another order would have others.", "The crystal and its order are cubic, so to second order in the coupling no direction is favoured. The fourth-order constant that is left isn't calculated.", "Orbital moments are means over a site's atoms, within atomic spheres, in second variation, and positive where parallel to the atom's spin.", "The finest k-mesh has 64 points, with 108 empty bands and a smearing of 0.05 eV.", "The remaining notes are on the crystal's structure and ground state.", "In our tests on five chlorides and bromides, the gap in r²SCAN with a U was up to 1.5 eV too narrow. We have tested no fluoride, whose gap may be several eV too narrow.", "r²SCAN+U can choose the wrong magnetic order, or give one to a crystal that really has none."], "caution": "The crystal's structure or ground state is in some doubt; see the notes after the results.", "values": {"anisotropy_constant_MJ_per_m3": null, "spin_magnetisation_T": 0.32, "orbital_moments_μB": {"spins along a": {"Fe": 0.009}}}, "structure": {"cell": {"a": 9.044}, "sites": [["Cs", "8c", 0.25, 0.25, 0.25], ["K", "4a", 0, 0, 0], ["Fe", "4b", 0.5, 0.5, 0.5], ["F", "24e", 0.2844, 0, 0]], "relaxed_in": "r²SCAN+U (U = 2.5 eV on Fe)", "starting_structure": "a calculated one from the Materials Project"}, "ground_state": {"method": "r²SCAN+U", "program": "dft", "energy_above_hull_meV_per_atom": 0, "magnetic_order": "ferromagnetic", "kind_of_order_is_decided_in_this_method": false}, "notes_on_the_results": {"notes": ["Spin–orbit coupling is added to the collinear state by second variation. In r²SCAN the spin moments within atomic spheres are Fe 4.04, F 0.10 μB. This calculation leaves out the U, so its moments and gap differ from the ground state's. Without spin–orbit coupling, and on a rough k-mesh, the gap is about 2.9 eV.", "The remaining notes are on the crystal's structure and ground state.", "The magnetic order is undecided, since the lowest states are too close to rank with confidence.", "The gap depends on the order: in r²SCAN+U and on the same k-points, another state, with opposed spins and no net moment, has a gap that is 0.09 eV wider."]}, "run_times": {"this_property": ["r²SCAN single point with force-theorem magnetic anisotropy (10 atoms, 4×4×4 k-mesh, spin-polarised): 17 s on 4 vCPUs (AMD EPYC)."]}}